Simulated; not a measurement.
{"material": "HfSn on diamond(001)", "family": "contacts to diamond", "design": {"semiconductor": "diamond", "face": "(001)", "contact": "HfSn", "termination": null}, "name": "HfSn on diamond(001)", "semiconductor": "diamond", "semiconductor_face": "(001)", "contact": "HfSn", "contact_structure": "relaxed from COD 2310242", "contact_space_group": "P2_13", "spin": "none, so any magnetic order is left out", "terminating_element": null, "segregated_element": null, "method": "Periodic cells of alternating semiconductor and contact, each with two interfaces and its own orientation of the contact, which takes the strain. The learned potential PET-MAD chose each cell's endings and arrangement. Our DFT code then relaxed all but the semiconductor's middle in r²SCAN (PAW, 480 eV). A barrier joins r²SCAN's Fermi level to the bulk's HSE06 band edges through the electrostatic potential in that middle, with spin–orbit coupling in the valence edge. It and the interface energy are means of the cell's two interfaces. The interface energy is against the bulk semiconductor and the strained contact, whose strain energy is the learned potential's, at the chemical potentials given, which are in the middle of any range that is left free, and against the pure element for any added atoms. That with no reservoir has each cell at the potentials that favour it least, of those that the two crystals allow. A relaxation has settled once its forces are under 0.12 eV/Å and the next step promises under 0.03 eV, or once they are under 0.35 eV/Å and two steps have gained under 0.03 eV.", "check_against_measurements": {"summary": "This method failed its comparison with measurements on such contacts. Against published hole barriers of 38 contacts on bare or terminated diamond, it was 0.62 eV off (root mean square), and 0.31 eV too high on average. The difference between two contacts or terminations was 0.66 eV off, which ties with the 0.67 eV of predicting none. Compounds and interface energies are unchecked. That comparison came before terminated faces were made to keep their order, and a rerun of most of those cases was no better. The calculated gap is 5.30 eV, against a measured 5.47 (as quoted by Baumann and Nemanich, Journal of Applied Physics 83, 2072, 1998). So these values are this method's, and aren't known to be a real contact's.", "properties": {}}, "notes": ["with one cell, the barrier is that of the arrangement found, and another search could give a different one", "every interface is clean and at 0 K; the search lets the outer 3 to 4 Å of each crystal mix, which for a reactive metal can take up most or all of the contact, as that may be only 11 Å thick", "the search is short and can miss the lowest arrangement, and the barriers have no image lowering or band bending", "the k-mesh is shifted to leave out the zone's centre, so states at a band's very edge aren't sampled; a negative barrier means that the Fermi level lies in the band, and its size is rough", "VASP supplied the band edges' small steps from the k-mesh to the true extrema, and the spin–orbit shift"], "electron_barrier_eV": 3.95, "hole_barrier_eV": 1.35, "hse06_band_gap_eV": 5.3, "interface_energy_J_per_m2": 3.76, "interface_energy_with_no_reservoir_J_per_m2": 3.76, "values_are": "means over the cells", "cells_without_a_result": 0, "barrier_standard_error_eV": 0.14, "barrier_standard_error_is": "from the 0.14 eV by which such a contact's cells usually scatter", "chemical_potentials_against_the_elements_eV": {"C": 0.0, "Hf": -0.36, "Sn": -0.36}, "cells": [{"contact_face": "(100)", "contact_strains_percent": [-0.2, -0.2], "area_angstrom2": 31.7, "formula": "C100Hf10Sn10", "electron_barrier_eV": 3.95, "hole_barrier_eV": 1.35, "interface_energy_J_per_m2": 3.76, "k_mesh": [6, 6, 1], "largest_force_eV_per_angstrom": 0.199, "relaxation_settled": true, "thickest_mixed_layer_angstrom": 0.0, "contact_atoms": 20, "contact_atoms_over_3.6_angstrom_from_the_semiconductors": 12, "structure_from_the_learned_potential": {"lattice_angstrom": [[2.518, 5.035, 0.0], [-5.035, 2.518, 0.0], [1.681, -0.721, 31.861]], "species": ["Sn", "Hf", "Sn", "Hf", "Sn", "Hf", "C", "C", "C", "C", "C", "C", "C", "C", "C", "C", "C", "C", "C", "C", "C", "C", "C", "C", "C", "C", "C", "C", "C", "C", "C", "C", "C", "C", "C", "C", "C", "C", "C", "C", "C", "C", "C", "C", "C", "C", "C", "C", "C", "C", "C", "C", "C", "C", "C", "C", "C", "C", "C", "C", "C", "C", "C", "C", "C", "C", "C", "C", "C", "C", "C", "C", "C", "C", "C", "C", "C", "C", "C", "C", "C", "C", "C", "C", "C", "C", "C", "C", "C", "C", "C", "C", "C", "C", "C", "C", "C", "C", "C", "C", "C", "C", "C", "C", "C", "C", "Hf", "Sn", "Hf", "Sn", "Hf", "Sn", "Sn", "Hf", "Hf", "Sn", "Sn", "Hf", "Hf", "Sn"], "cartesian_positions_angstrom": [[-0.614, 6.326, -13.146], [-0.832, 3.165, -13.077], [0.141, 1.015, -11.37], [-2.456, 5.487, -10.944], [0.121, 4.29, -10.604], [-2.535, 2.372, -10.124], [-1.307, 3.813, -8.939], [-0.82, 1.273, -8.857], [-1.706, 6.277, -8.844], [-4.194, 3.787, -8.836], [1.69, 3.761, -8.827], [-1.2, 2.553, -8.056], [-1.328, 5.018, -8.05], [1.356, 5.058, -8.036], [-3.869, 2.521, -8.021], [1.255, 2.518, -8.016], [0.006, 5.058, -7.192], [-2.527, 2.491, -7.166], [0.022, 2.597, -7.1], [-2.537, 4.97, -7.088], [2.51, 5.036, -7.036], [0.001, 6.286, -6.264], [0.004, 3.818, -6.234], [-2.523, 3.746, -6.232], [-2.52, 6.275, -6.202], [0.008, 1.285, -6.215], [-1.257, 1.27, -5.35], [-1.254, 6.278, -5.338], [-1.261, 3.776, -5.347], [-3.774, 3.774, -5.33], [1.258, 3.781, -5.329], [-3.777, 2.514, -4.448], [-1.257, 2.52, -4.452], [-1.256, 5.025, -4.448], [1.256, 5.043, -4.448], [1.259, 2.519, -4.441], [0.0, 5.036, -3.561], [-2.518, 2.518, -3.561], [-2.518, 5.036, -3.561], [0.0, 0.0, -3.561], [0.0, 2.518, -3.561], [0.0, 6.294, -2.67], [-2.518, 3.777, -2.67], [-2.518, 6.294, -2.67], [0.0, 1.259, -2.67], [0.0, 3.777, -2.67], [1.259, 3.777, -1.78], [-1.259, 1.259, -1.78], [-1.259, 3.777, -1.78], [-1.259, 6.294, -1.78], [-3.777, 3.777, -1.78], [1.259, 5.036, -0.89], [-1.259, 2.518, -0.89], [-1.259, 5.036, -0.89], [-3.777, 2.518, -0.89], [1.259, 2.518, -0.89], [-2.518, 5.036, 0.0], [0.0, 0.0, 0.0], [0.0, 2.518, 0.0], [0.0, 5.036, 0.0], [-2.518, 2.518, 0.0], [-2.518, 6.294, 0.89], [0.0, 1.259, 0.89], [0.0, 3.777, 0.89], [-2.518, 1.259, 0.89], [-2.518, 3.777, 0.89], [-1.259, 3.777, 1.78], [-1.259, 6.294, 1.78], [-3.777, 3.777, 1.78], [1.259, 3.777, 1.78], [-1.259, 1.259, 1.78], [-1.259, 5.036, 2.67], [-3.777, 2.518, 2.67], [1.259, 2.518, 2.67], [1.259, 5.036, 2.67], [-1.259, 2.518, 2.67], [0.0, 2.518, 3.561], [0.0, 5.036, 3.561], [-2.518, 2.518, 3.561], [-2.518, 5.036, 3.561], [0.0, 0.0, 3.561], [-0.0, 3.782, 4.444], [0.004, 1.256, 4.444], [-2.519, 1.271, 4.454], [-2.519, 6.28, 4.458], [-2.514, 3.776, 4.459], [1.252, 3.765, 5.318], [-1.252, 1.281, 5.315], [-1.251, 3.799, 5.344], [-3.78, 3.736, 5.351], [-1.258, 6.298, 5.371], [1.276, 5.045, 6.147], [-1.244, 2.581, 6.213], [-3.8, 4.972, 6.2], [-1.255, 5.057, 6.267], [-3.776, 2.485, 6.302], [0.095, 5.036, 7.117], [0.002, 2.52, 7.132], [2.431, 5.029, 7.138], [-2.584, 5.007, 7.145], [-2.45, 2.538, 7.17], [0.433, 3.773, 7.927], [-0.439, 1.27, 7.954], [-2.947, 6.284, 7.94], [-2.066, 1.275, 7.97], [-2.466, 3.758, 8.031], [-1.227, 5.155, 9.182], [-3.864, 3.398, 9.65], [-1.381, 1.827, 10.228], [0.998, 3.836, 10.446], [-1.651, 6.955, 12.058], [-1.814, 4.002, 12.156], [1.005, 5.776, 13.101], [0.728, 2.647, 13.302], [-1.204, 4.978, 14.872], [-3.463, 2.894, 14.91], [1.235, 3.708, 15.973], [-0.976, 1.732, 16.029], [-1.51, 6.917, 17.607], [-1.643, 3.958, 17.854]]}, "structure_relaxed_in_r2scan": {"lattice_angstrom": [[2.518, 5.035, 0.0], [-5.035, 2.518, 0.0], [1.616, -0.798, 31.826]], "species": ["Sn", "Hf", "Sn", "Hf", "Sn", "Hf", "C", "C", "C", "C", "C", "C", "C", "C", "C", "C", "C", "C", "C", "C", "C", "C", "C", "C", "C", "C", "C", "C", "C", "C", "C", "C", "C", "C", "C", "C", "C", "C", "C", "C", "C", "C", "C", "C", "C", "C", "C", "C", "C", "C", "C", "C", "C", "C", "C", "C", "C", "C", "C", "C", "C", "C", "C", "C", "C", "C", "C", "C", "C", "C", "C", "C", "C", "C", "C", "C", "C", "C", "C", "C", "C", "C", "C", "C", "C", "C", "C", "C", "C", "C", "C", "C", "C", "C", "C", "C", "C", "C", "C", "C", "C", "C", "C", "C", "C", "C", "Hf", "Sn", "Hf", "Sn", "Hf", "Sn", "Sn", "Hf", "Hf", "Sn", "Sn", "Hf", "Hf", "Sn"], "cartesian_positions_angstrom": [[-0.533, 6.373, -13.089], [-0.8, 3.233, -13.109], [0.059, 1.03, -11.412], [-2.399, 5.585, -10.992], [0.11, 4.175, -10.565], [-2.523, 2.459, -10.162], [-1.304, 3.809, -8.926], [-0.824, 1.268, -8.861], [-1.689, 6.278, -8.85], [-4.183, 3.768, -8.846], [1.705, 3.755, -8.836], [-1.208, 2.541, -8.039], [-1.313, 5.022, -8.047], [1.35, 5.048, -8.039], [-3.875, 2.517, -8.008], [1.266, 2.507, -8.028], [0.008, 5.057, -7.19], [-2.528, 2.498, -7.168], [0.021, 2.58, -7.107], [-2.528, 4.975, -7.1], [2.507, 5.036, -7.039], [-0.0, 6.293, -6.268], [0.005, 3.808, -6.241], [-2.522, 3.749, -6.232], [-2.526, 6.276, -6.207], [-0.0, 1.278, -6.21], [-1.266, 1.27, -5.345], [-1.256, 6.284, -5.345], [-1.258, 3.778, -5.345], [-3.778, 3.775, -5.334], [1.256, 3.78, -5.33], [-3.776, 2.516, -4.452], [-1.259, 2.519, -4.453], [-1.258, 5.034, -4.452], [1.258, 5.042, -4.45], [1.258, 2.517, -4.445], [0.0, 5.036, -3.561], [-2.518, 2.518, -3.561], [-2.518, 5.036, -3.561], [0.0, 0.0, -3.561], [0.0, 2.518, -3.561], [0.0, 6.294, -2.67], [-2.518, 3.777, -2.67], [-2.518, 6.294, -2.67], [0.0, 1.259, -2.67], [0.0, 3.777, -2.67], [1.259, 3.777, -1.78], [-1.259, 1.259, -1.78], [-1.259, 3.777, -1.78], [-1.259, 6.294, -1.78], [-3.777, 3.777, -1.78], [1.259, 5.036, -0.89], [-1.259, 2.518, -0.89], [-1.259, 5.036, -0.89], [-3.777, 2.518, -0.89], [1.259, 2.518, -0.89], [-2.518, 5.036, 0.0], [0.0, 0.0, 0.0], [0.0, 2.518, 0.0], [0.0, 5.036, 0.0], [-2.518, 2.518, 0.0], [-2.518, 6.294, 0.89], [0.0, 1.259, 0.89], [0.0, 3.777, 0.89], [-2.518, 1.259, 0.89], [-2.518, 3.777, 0.89], [-1.259, 3.777, 1.78], [-1.259, 6.294, 1.78], [-3.777, 3.777, 1.78], [1.259, 3.777, 1.78], [-1.259, 1.259, 1.78], [-1.259, 5.036, 2.67], [-3.777, 2.518, 2.67], [1.259, 2.518, 2.67], [1.259, 5.036, 2.67], [-1.259, 2.518, 2.67], [0.0, 2.518, 3.561], [0.0, 5.036, 3.561], [-2.518, 2.518, 3.561], [-2.518, 5.036, 3.561], [0.0, 0.0, 3.561], [-0.003, 3.778, 4.443], [0.001, 1.257, 4.443], [-2.52, 1.269, 4.454], [-2.513, 6.285, 4.456], [-2.519, 3.776, 4.455], [1.253, 3.755, 5.318], [-1.254, 1.279, 5.319], [-1.256, 3.798, 5.346], [-3.783, 3.743, 5.347], [-1.256, 6.298, 5.378], [1.273, 5.035, 6.146], [-1.244, 2.578, 6.219], [-3.798, 4.967, 6.213], [-1.25, 5.048, 6.276], [-3.784, 2.502, 6.298], [0.101, 5.036, 7.117], [-0.0, 2.527, 7.144], [2.432, 5.025, 7.136], [-2.578, 5.013, 7.143], [-2.466, 2.531, 7.165], [0.419, 3.782, 7.96], [-0.438, 1.276, 7.951], [-2.915, 6.286, 7.952], [-2.09, 1.274, 7.956], [-2.457, 3.748, 8.057], [-1.253, 5.185, 9.246], [-3.924, 3.429, 9.677], [-1.416, 1.954, 10.093], [1.118, 3.948, 10.401], [-1.537, 6.983, 12.052], [-1.692, 4.037, 12.091], [1.079, 5.796, 13.057], [0.812, 2.644, 13.2], [-1.099, 5.007, 14.78], [-3.416, 2.96, 14.907], [1.314, 3.64, 15.904], [-0.935, 1.704, 16.048], [-1.49, 6.912, 17.517], [-1.617, 3.97, 17.774]]}}], "run_times": ["structure search with the learned potential PET-MAD (120 atoms): 800 s on 16 vCPUs (AMD EPYC).", "r²SCAN relaxation in our DFT code (120 atoms): 211 s on 16 vCPUs (Intel Xeon).", "r²SCAN single point in our DFT code (120 atoms): 712 s on 16 vCPUs (Intel Xeon)."]}